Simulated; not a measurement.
{"formula": "Na2MgHfSe4", "space_group": "P2/m", "property": "band gap", "method": {"name": "HSE06, without phonons or spin–orbit coupling, but for the values that name the coupling", "program": "dft", "known_error": "In our tests on 150 semiconductors to which it gave 1 to 4 eV, HSE06 missed the measured gap by 0.3 eV on average, and was up to about 1 eV too narrow in ionic ones."}, "notes": ["The change that spin–orbit coupling makes to the gap is from HSE06 made self-consistent with it.", "In our tests on 16 gaps under 4 eV, HSE06 with the coupling was 0.2 eV narrower than measured on average, and it can be 1 eV narrower in an ionic crystal."], "structure": {"cell": {"a": 6.803, "b": 3.915, "c": 7.227, "beta": 108.13}, "sites": [["Na", "1a", 0, 0, 0], ["Na", "1e", 0.5, 0.5, 0], ["Mg", "1f", 0, 0.5, 0.5], ["Hf", "1g", 0.5, 0, 0.5], ["Se", "2m", 0.2457, 0, 0.7159], ["Se", "2n", 0.2671, 0.5, 0.279]], "relaxed_in": "r²SCAN", "starting_structure": "a calculated one from the Alexandria database"}, "values": {"band_gap_eV": 1.71, "gap_type": "direct", "valence_top_at": "Γ", "conduction_bottom_at": "Γ", "least_direct_gap_eV": 1.71, "band_gap_with_spin_orbit_eV": 1.56, "least_direct_gap_with_spin_orbit_eV": 1.56}, "ground_state": {"method": "r²SCAN", "program": "dft", "energy_above_hull_meV_per_atom": 10, "band_gap_eV": 1.27, "band_gap_with_spin_orbit_eV": 1.14, "magnetic_order": "none"}, "run_times": {"this_property": ["HSE06 single point with band energies (8 atoms, 80 k-points, bands at 2 k-points): 11 s on 16 vCPUs (AMD EPYC).", "HSE06 single point (8 atoms, 30 k-points): 18 s on 16 vCPUs (Intel Xeon).", "HSE06+SOC single point (8 atoms, 30 k-points): 43 s on 16 vCPUs (AMD EPYC).", "Together these used 19 vCPU-minutes."]}}